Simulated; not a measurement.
{"formula": "Tl2AgBiF6", "space_group": "C2/m", "property": "orbital make-up of the electronic states", "method": {"name": "r²SCAN, with Löwdin's projections of the states", "program": "our DFT code", "known_error": "In our tests on 61 crystals, our DFT code and VASP agreed within 0.05 eV on a centre and 1 point on a share nine times in ten, but another choice of orbitals often changes a share by 10 to 60% of itself, and typically moves a centre by 0.1 eV, or by 0.3 for an early metal's d and 0.7 for a metal's p."}, "notes": ["Our DFT code projects the states on free atoms' orbitals, made orthogonal by Löwdin's method, and our own script averages over energy, so counts and shares are approximate.", "A shell's centre is the mean energy of the middle 80% of its filled states, over all its element's atoms, and its marks are the means around their 10% and 90% points. Its count includes its share of the bonds, so a formally empty shell has one too.", "What a shell has below the lowest energy that is counted, as in the 2s bands of N, O and F, is left out, so its count can be short.", "Energies are from the valence-band top, and states are counted down to −12 eV, or −17 for Tl 6s and Bi 6s. A shell may have gaps between its marks, so its centre is a mean and needn't be a level. Weight in a distant band can pull a mark far out, and the centre too.", "The shares of the highest filled and the lowest empty state are means over any states that are degenerate with them. Those within 0.3 eV can differ, since a flatter band nearby can outweigh that state.", "The rest of the states lies in shells that aren't named, such as most elements' outer s, or in no orbital, as between the atoms. Most metals' empty p shells aren't projected on, so their neighbours' counts and shares take in part of that weight.", "These states are calculated without spin–orbit coupling, which would split Bi 6p and Tl 6p.", "The remaining notes are on the crystal's structure and ground state.", "r²SCAN puts Cu's and Ag's filled d levels too high, so such a compound's gap is typically 1 to 2 eV too narrow, and can close.", "With spin–orbit coupling a gap in r²SCAN is usually too narrow, so it needn't be nearer the real one than the gap without."], "structure": {"cell": {"a": 11.284, "b": 6.268, "c": 6.726, "beta": 127.49}, "sites": [["Tl", "4i", 0.2593, 0, 0.7423], ["Ag", "2a", 0, 0, 0], ["Bi", "2d", 0, 0.5, 0.5], ["F", "4i", 0.2575, 0, 0.1596], ["F", "8j", 0.0618, 0.2498, 0.3331]], "relaxed_in": "r²SCAN", "starting_structure": "a calculated one from the Alexandria database"}, "values": {"filled_shells": {"Tl 6s": {"electrons_per_atom": 1.9, "centre_eV": -3.66, "lower_mark_eV": -5.7, "upper_mark_eV": -1.9}, "Tl 6p": {"electrons_per_atom": 0.4, "centre_eV": -4.29, "lower_mark_eV": -5.7, "upper_mark_eV": -2.8}, "Ag 4d": {"electrons_per_atom": 9.9, "centre_eV": -1.19, "lower_mark_eV": -2.8, "upper_mark_eV": -0.5}, "Bi 6s": {"electrons_per_atom": 1.8, "centre_eV": -8.61, "lower_mark_eV": -10.6, "upper_mark_eV": -1.5}, "Bi 6p": {"electrons_per_atom": 1.0, "centre_eV": -5.49, "lower_mark_eV": -5.8, "upper_mark_eV": -3.6}, "F 2p": {"electrons_per_atom": 5.6, "centre_eV": -4.14, "lower_mark_eV": -5.6, "upper_mark_eV": -2.6}}, "shares_within_0.3_eV_of_the_valence_band_top_percent": {"Ag 4d": 61, "F 2p": 31, "Bi 6s": 6, "the rest": 1}, "shares_within_0.3_eV_of_the_conduction_band_bottom_percent": {"Tl 6p": 51, "Bi 6p": 15, "F 2p": 9, "Tl 6s": 2, "Ag 4d": 1, "the rest": 21}, "shares_of_the_highest_filled_state_percent": {"Ag 4d": 58, "F 2p": 35, "Bi 6s": 7, "the rest": 1}, "shares_of_the_lowest_empty_state_percent": {"Tl 6p": 56, "Bi 6p": 12, "F 2p": 11, "Ag 4d": 1, "Bi 6s": 1, "the rest": 19}}, "ground_state": {"method": "r²SCAN", "program": "our DFT code", "energy_above_hull_meV_per_atom": 61, "magnetic_order": "none"}, "run_times": {"this_property": ["Our DFT code, r²SCAN single point with density of states (10 atoms, 6×6×6 k-mesh, 12×12×12 k-mesh for the density of states): 32 s on 16 vCPUs (Intel Xeon)."]}}